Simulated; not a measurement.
{"formula": "RbGeBr3", "space_group": "R3m", "property": "band gap under pressure", "method": {"name": "r²SCAN+rVV10, from cells of slightly less and more volume with the shape and atoms relaxed, at 0 K", "program": "dft", "known_error": "In our tests of r²SCAN on nine mostly stiff crystals without moments, the gap's dE/d ln V was on average 1.0 eV from the measured one and its dE/dP 7 meV per GPa, though a soft crystal's error per GPa can be many times that."}, "caution": "The crystal's structure or ground state is in some doubt; see the notes after the results.", "values": {"gap_slope_with_pressure_meV_per_GPa": -540, "gap_slope_with_log_volume_eV": 7.53, "least_direct_gap_slope_with_log_volume_eV": 7.53, "hydrostatic_bulk_modulus_GPa": 13.9}, "structure": {"cell": {"a": 7.724, "c": 9.771}, "sites": [["Rb", "3a", 0, 0, 0], ["Ge", "3a", 0, 0, 0.4864], ["Br", "9b", 0.1628, 0.8372, 0.3494]], "relaxed_in": "r²SCAN+rVV10", "starting_structure": "a calculated one from the Materials Cloud three-dimensional crystals database, as copied in the data set Massive Atomic Diversity"}, "ground_state": {"method": "r²SCAN+rVV10", "program": "dft", "energy_above_hull_meV_per_atom": 20, "band_gap_eV": 0.94, "magnetic_order": "none"}, "notes_on_the_results": {"notes": ["With 2% less and more volume (steps of 0.02 in ln V), and the shape and atoms relaxed, the pressure changes by +0.30 and −0.25 GPa, which is a bulk modulus of 13.9 GPa. Each 1% of volume changes a by 0.20% and c by 0.61%.", "The r²SCAN+rVV10 gap changes by −153 meV when squeezed and by +148 meV when stretched, so dE/d ln V is 7.53 eV and dE/dP is −539.8 meV per GPa.", "The gap stays direct, so the least direct gap has nearly the same slope.", "The remaining notes are on the crystal's structure and ground state.", "The crystal lies 20 meV per atom above another structure of this formula, one built by analogy with a form of RbGeI₃, in space group P2_12_12_1.", "Another structure of this formula, a measured one (COD 1541040) in space group Pna2_1, lies 16 meV per atom below the crystal.", "At its size, the gap in r²SCAN+rVV10 is typically 20 to 40% too narrow, by our tests, and can be under half the real one."]}, "run_times": {"this_property": ["r²SCAN+rVV10 relaxation in a fixed cell, 7 runs (5 atoms, 256 k-points): from 14 s (1 step) to 28 s (5 steps) on 4 vCPUs (AMD EPYC), summing to 2.3 min.", "r²SCAN+rVV10 single point with band energies, 3 runs (5 atoms, bands at 27 k-points): from 7 s (54 k-points) to 10 s (128 k-points) on 4 vCPUs (AMD EPYC), summing to 26 s.", "Together these used 11 vCPU-minutes."]}}